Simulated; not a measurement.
{"formula": "Li4ScOsO6", "space_group": "C2", "property": "magnetic ground state among collinear orders", "method": {"name": "r²SCAN", "program": "dft", "known_error": "On insulators without a U in our tests, it told rightly whether a magnet has a net moment or is an antiferromagnet in 124 of 135, missed measured ordered moments by 0.4 μB on average, and gave an order to 9 of 22 that really have none. Its competing phases and elements may have used any of our builds. Put on one zero, their energies agreed within 0.13 meV per atom in nine of ten, but about one magnetic run in fifty ended in another state."}, "notes": ["The moments are spins alone, and a site's is that within a sphere whose radius is about 0.4 of its atom's shortest bond. That holds only a third to three quarters of a 4d or 5d ion's spin.", "A label such as O1 counts that element's sites, in the structure's order.", "The values with spin–orbit coupling rest on a further run, with no atom moved and the spins started along c. All the others leave it out.", "With spin–orbit coupling a gap in r²SCAN is usually too narrow, so it needn't be nearer the real one than the gap without.", "The magnetic orders were compared without spin–orbit coupling, which is strong on Os, and can change which is lowest."], "caution": "Some of these results are doubtful; see the notes after them.", "structure": {"cell": {"a": 5.183, "b": 8.977, "c": 5.138, "beta": 109.54}, "sites": [["Li", "2a", 0, 0, 0], ["Li", "2a", 0, 0.317, 0], ["Li", "2a", 0, 0.6422, 0], ["Li", "2b", 0, 0.1554, 0.5], ["Sc", "2b", 0, 0.822, 0.5], ["Os", "2b", 0, 0.4882, 0.5], ["O", "4c", 0.2295, 0.6474, 0.737], ["O", "4c", 0.2369, 0.4857, 0.2682], ["O", "4c", 0.2383, 0.3344, 0.7343]], "relaxed_in": "r²SCAN", "starting_structure": "a calculated one from the Open Quantum Materials Database"}, "values": {"magnetic_order": "antiferromagnetic", "kind_of_order_is_decided_in_this_method": true, "net_moment_μB_per_formula_unit": 0.0, "site_moments_μB": {"Os": [1.38, -1.38], "O1": [0.12, -0.12], "O2": [0.13, -0.13], "O3": [0.13, -0.13]}, "with_spin_orbit": {"sizes_of_spin_moments_μB": {"Os": 1.33}}, "without_it_on_the_same_k_points": {"sizes_of_spin_moments_μB": {"Os": 1.38}}, "list_of_orders": [{"order": "the ground state's order (spins opposed in all of the Os–Os pairs at 5.14 Å, 2/3 at 5.18 Å and all at 5.95 Å)", "energy_meV_per_magnetic_atom": -8.5}, {"order": "spins opposed in all of the Os–Os pairs at 5.14 Å, none at 5.18 Å and all at 5.95 Å", "energy_meV_per_magnetic_atom": -7.0}, {"order": "spins opposed in all of the Os–Os pairs at 5.14 Å, 2/3 at 5.18 Å and none at 5.95 Å", "energy_meV_per_magnetic_atom": -6.3}, {"order": "spins opposed in none of the Os–Os pairs at 5.14 Å, 2/3 at 5.18 Å and all at 5.95 Å", "energy_meV_per_magnetic_atom": -6.2}, {"order": "parallel spins", "energy_meV_per_magnetic_atom": 0}]}, "ground_state": {"method": "r²SCAN", "program": "dft", "energy_above_hull_meV_per_atom": 5}, "notes_on_the_results": {"notes": ["By their coarse meshes of k-points, the list's energies can be several meV off.", "Spins are opposed in all of the Os–Os pairs at 5.14 Å and in 2/3 at 5.18 Å.", "This is the lowest state found from seven collinear starts. The list's distances and energies, per Os, are from rougher runs with fewer k-points, on the structure relaxed from parallel spins. With the full k-points, and relaxed only where that promised a gain, this state lies 8.4 meV per Os below parallel spins. Relaxing this order promised next to no gain, so its structure is the one to which the parallel start relaxed. The list leaves out further states, from −4.0 up.", "Without a U, the gap in r²SCAN of a compound with moments on an open d shell can be several times too narrow."]}}